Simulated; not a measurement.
{"formula": "HgInGaCl4", "space_group": "C2/m", "property": "orbital make-up of the electronic states", "method": {"name": "r²SCAN+rVV10, with Löwdin's projections of the states", "program": "our DFT code", "known_error": "In our tests on 61 crystals, our DFT code and VASP agreed within 0.05 eV on a centre and 1 point on a share nine times in ten, but another choice of orbitals often changes a share by 10 to 60% of itself, and typically moves a centre by 0.1 eV, or by 0.3 for an early metal's d and 0.7 for a metal's p."}, "notes": ["Our DFT code projects the states on free atoms' orbitals, made orthogonal by Löwdin's method, and our own script averages over energy, so counts and shares are approximate.", "A shell's centre is the mean energy of the middle 80% of its filled states, over all its element's atoms, and its marks are the means around their 10% and 90% points. Its count includes its share of the bonds, so a formally empty shell has one too.", "Energies are from the valence-band top, and states are counted down to −17 eV. A shell may have gaps between its marks, so its centre is a mean and needn't be a level. Weight in a distant band can pull a mark far out, and the centre too.", "The shares of the highest filled and the lowest empty state are means over any states that are degenerate with them. Those within 0.3 eV can differ, since a flatter band nearby can outweigh that state.", "The rest of the states lies in shells that aren't named, such as most elements' outer s, or in no orbital, as between the atoms. Most metals' empty p shells aren't projected on, so their neighbours' counts and shares take in part of that weight.", "These states are calculated without spin–orbit coupling, which would split Hg 5d and In 5p.", "The remaining notes are on the crystal's structure and ground state.", "The gap of a halide in r²SCAN+rVV10 is typically 25 to 35% too narrow, by our tests."], "structure": {"cell": {"a": 12.113, "b": 9.535, "c": 8.651, "beta": 104.99}, "sites": [["Hg", "4i", 0.0314, 0, 0.3014], ["In", "4i", 0.2291, 0, 0.6303], ["Ga", "4i", 0.3553, 0, 0.2388], ["Cl", "4i", 0.2213, 0, 0.0167], ["Cl", "4i", 0.4748, 0, 0.7996], ["Cl", "8j", 0.1633, 0.3189, 0.6122]], "relaxed_in": "r²SCAN+rVV10", "starting_structure": "a calculated one from the Alexandria database"}, "values": {"filled_shells": {"Hg 5d": {"electrons_per_atom": 10.0, "centre_eV": -5.03, "lower_mark_eV": -5.3, "upper_mark_eV": -4.8}, "In 5s": {"electrons_per_atom": 1.9, "centre_eV": -2.37, "lower_mark_eV": -5.5, "upper_mark_eV": -0.1}, "In 5p": {"electrons_per_atom": 0.9, "centre_eV": null, "lower_mark_eV": null, "upper_mark_eV": -1.3}, "Ga 4s": {"electrons_per_atom": 0.9, "centre_eV": -9.32, "lower_mark_eV": -16.1, "upper_mark_eV": -6.3}, "Ga 4p": {"electrons_per_atom": 1.5, "centre_eV": null, "lower_mark_eV": null, "upper_mark_eV": -3.4}, "Cl 3p": {"electrons_per_atom": 5.4, "centre_eV": -3.05, "lower_mark_eV": -5.2, "upper_mark_eV": -2.0}}, "shares_within_0.3_eV_of_the_valence_band_top_percent": {"In 5s": 48, "Cl 3p": 19, "In 5p": 3, "Ga 4p": 1, "the rest": 28}, "shares_within_0.3_eV_of_the_conduction_band_bottom_percent": {"In 5p": 53, "Ga 4s": 14, "Cl 3p": 10, "Ga 4p": 2, "the rest": 21}, "shares_of_the_highest_filled_state_percent": {"In 5s": 47, "Cl 3p": 23, "In 5p": 3, "Ga 4p": 1, "the rest": 26}, "shares_of_the_lowest_empty_state_percent": {"In 5p": 50, "Ga 4s": 16, "Cl 3p": 9, "Ga 4p": 3, "the rest": 22}}, "ground_state": {"method": "r²SCAN+rVV10", "program": "our DFT code", "energy_above_hull_meV_per_atom": 94, "magnetic_order": "none"}, "notes_on_the_results": {"notes": ["Part of In 5p lies far down, among the s bands, which pull its lower mark down to −14.6 eV, and can pull its centre too, which comes out at −4.38 eV, so neither is given as a value.", "Part of Ga 4p lies far down, among the s bands, which pull its lower mark down to −16.1 eV, and can pull its centre too, which comes out at −8.28 eV, so neither is given as a value."]}, "run_times": {"this_property": ["Our DFT code, r²SCAN+rVV10 single point with density of states (14 atoms, 48 k-points, 448-point k-mesh for the density of states): 52 s on 16 vCPUs (Intel Xeon)."]}}